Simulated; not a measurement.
{"formula": "Gd3PuB24", "space_group": "P4/mmm", "property": "relaxed structure and formation energy", "method": {"name": "r²SCAN", "program": "dft", "known_error": "On compounds of Pa to Cm in our tests, with or without rVV10, it missed over 50 measured formation enthalpies by 0.07 to 0.08 eV per atom and 147 volumes by 2.2% on average."}, "notes": ["A learned potential took the relaxation's first steps, and DFT finished it. No distortion of lower symmetry was looked for, except any that an order of spins or orbitals brings, so the crystal may be unstable against one.", "The values with spin–orbit coupling rest on a further run, with no atom moved and the spins started along c. All the others leave it out. With Pa to Cm we haven't tested the coupling's effect on the formation energy against measurement, and it can differ much between functionals and between programs.", "The hull is built from a list of measured and predicted phases of these elements, in the same method. Most of those were relaxed by a learned potential and then loosely by DFT, which in a few left the potential's cell as it was.", "In our tests the cohesive energies of Th to Cm missed by up to 1 eV per atom.", "The density takes Pu's mass number as 244.", "The states at the Fermi level are averaged over about 0.1 eV.", "A label such as Gd1 counts that element's sites, in the structure's order.", "Our list of phases has no other structure of this formula, so none was compared.", "A partly filled 5f shell has several states in r²SCAN, and a calculation can end in one that is up to 0.1 eV per atom above the lowest, with another gap and another ranking of the magnetic orders. In our tests, r²SCAN's volumes for metals with moments on plutonium ran from 6% too small to 10% too large.", "The moments on plutonium are the spins alone, without the orbital moment, which opposes the spin and is usually as large or larger. The real moments on plutonium, and their order, may be quite different, and in many such metals they vanish. With five 5f electrons plutonium's real moment is about 1 μB at most, and with six it is zero, so a larger spin here doesn't mean a larger real moment.", "Plutonium has no stable isotope, so this crystal is radioactive.", "DFT can miss strong correlation in the 5f bands of plutonium, so the real states at the Fermi level may be quite different.", "r²SCAN can give a metal moments that are too large, or that the real one lacks, and can choose the wrong order."], "structure": {"cell": {"a": 4.104, "c": 16.413}, "sites": [["Gd", "1a", 0, 0, 0], ["Gd", "2g", 0, 0, 0.252], ["Pu", "1b", 0, 0, 0.5], ["B", "2h", 0.5, 0.5, 0.0498], ["B", "2h", 0.5, 0.5, 0.1999], ["B", "2h", 0.5, 0.5, 0.2995], ["B", "2h", 0.5, 0.5, 0.4501], ["B", "8t", 0.1992, 0.5, 0.1249], ["B", "8t", 0.1992, 0.5, 0.3745]], "relaxed_in": "r²SCAN", "before_relaxation": {"source": "a guess, made by putting other elements into another crystal's structure, and relaxing or resizing it with learned potentials", "space_group": "P4/mmm", "cell": {"a": 4.112, "c": 16.449}, "sites": [["Gd", "1a", 0, 0, 0], ["Gd", "2g", 0, 0, 0.2539], ["Pu", "1b", 0, 0, 0.5], ["B", "2h", 0.5, 0.5, 0.0498], ["B", "2h", 0.5, 0.5, 0.2001], ["B", "2h", 0.5, 0.5, 0.2996], ["B", "2h", 0.5, 0.5, 0.4503], ["B", "8t", 0.1992, 0.5, 0.1251], ["B", "8t", 0.1991, 0.5, 0.3747]]}}, "values": {"formation_energy_eV_per_atom": -0.499, "energy_above_hull_meV_per_atom": 1, "cohesive_energy_eV_per_atom": 6.35, "band_gap_eV": 0.0, "states_at_fermi_level_per_eV_per_atom": 0.17, "unenhanced_sommerfeld_coefficient_mJ_per_K2_per_mol_of_atoms": 0.41, "density_g_per_cm3": 5.86, "volume_Å3_per_atom": 9.87, "magnetic_order": "antiferromagnetic", "kind_of_order_is_decided_in_this_method": true, "net_moment_μB_per_formula_unit": 0.0, "formation_energy_with_spin_orbit_eV_per_atom": -0.489, "band_gap_with_spin_orbit_eV": 0.0, "states_at_fermi_level_with_spin_orbit_per_eV_per_atom": 0.21, "dimensions_of_bonding": 3, "is_polar": false, "nearest_neighbours_Å": {"B–B": 1.63, "Gd–B": 2.99, "Pu–B": 3.02}, "neighbours": {"Gd1 and Gd2": "24 B at 2.99 to 3.04 Å", "Pu": "24 B at 3.02 Å", "B1, B2, B3 and B5": "5 B at 1.63 to 1.75 Å and 4 Gd at 3.00 to 3.04 Å", "B4": "5 B (1 at 1.64 and 4 at 1.75 Å) and 4 Pu at 3.02 Å", "B6": "5 B (1 at 1.64, 1 at 1.74 and 3 at 1.75 Å), 2 Gd at 2.99 Å and 2 Pu at 3.02 Å"}, "lowest_mixture_of_other_formulas": [{"formula": "GdB6", "space_group": "Pm-3m", "share_of_atoms": 0.5, "formation_energy_eV_per_atom": -0.494, "structure_is_from": "the Materials Project"}, {"formula": "GdPuB12", "space_group": "P4/mmm", "share_of_atoms": 0.5, "formation_energy_eV_per_atom": -0.505, "structure_is_by_analogy": true}], "energy_above_that_mixture_meV_per_atom": 1}, "notes_on_the_results": {"notes": ["The formation energy is relative to ferromagnetic hcp Gd, distorted δ-Pu (not its usual form, antiferromagnetic in r²SCAN, unlike the real metal) and α-rhombohedral B.", "The relaxed crystal is itself among the listed phases, one built by analogy with a form of LaCe₃B₂₄."]}, "run_times": {"relaxation_and_ground_state": ["The learned potential PET-OMat, first guess at the structure, which DFT may not use (28 atoms): 9 s on 4 vCPUs (AMD EPYC).", "r²SCAN single point (28 atoms, 32 k-points, spin-polarised): 32 s on 4 vCPUs (Intel Xeon).", "r²SCAN single point, 15 runs (spin-polarised): from 19 s (28 atoms, 144 k-points, light settings) to 2.6 min (56 atoms, 180 k-points) on 16 vCPUs (Intel Xeon), summing to 13 min.", "r²SCAN relaxation, 2 runs (spin-polarised): 3.7 min (28 atoms, 243 k-points, 8 steps) and 16 min (56 atoms, 180 k-points, 5 steps) on 16 vCPUs (Intel Xeon).", "r²SCAN single point with band energies (56 atoms, 180 k-points, bands at 108 k-points, spin-polarised): 5.2 min on 16 vCPUs (Intel Xeon).", "r²SCAN single point with density of states (56 atoms, 32 k-points, 256-point k-mesh for the density of states, spin-polarised): 2.8 min on 16 vCPUs (Intel Xeon).", "r²SCAN+SOC single point with density of states (56 atoms, 32 k-points, 256-point k-mesh for the density of states): 66 min on 16 vCPUs (Intel Xeon).", "Together these used 29 vCPU-hours."]}}